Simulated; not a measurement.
{"formula": "HgH4TeO6", "space_group": "Pna2_1", "property": "Bader charges", "method": {"name": "r²SCAN+rVV10, with Bader's analysis of the density", "program": "our DFT code", "known_error": "In our tests on over 100 crystals, our DFT code's and VASP's mean charges of an element differed by 0.01 e in the median, and by about 0.3 e at most, in perchlorates, where our DFT code's match a calculation with all the electrons."}, "notes": ["Sites are numbered by element in the order of the structure's list, and are given only where an element's atoms differ by 0.05 e or more.", "A Bader charge is not an oxidation state: in a salt it's usually smaller, and in an alloy it also counts how the atoms share the space.", "Our own script averages the atoms' charges, and gives any maximum of the density on a bond between two like atoms of a non-metal or metalloid to those atoms.", "The values leave out spin–orbit coupling.", "The remaining notes are on the crystal's structure and ground state.", "The gap in r²SCAN+rVV10 is typically 20 to 30% too narrow, by our tests."], "caution": "The crystal's structure or ground state is in some doubt; see the notes after the results.", "structure": {"cell": {"a": 10.469, "b": 6.089, "c": 7.958}, "sites": [["Hg", "4a", 0.0134, 0.1336, 0], ["H", "4a", 0.0892, 0.4992, 0.2769], ["H", "4a", 0.1436, 0.2833, 0.5721], ["H", "4a", 0.2105, 0.863, 0.7508], ["H", "4a", 0.24, 0.9212, 0.2824], ["Te", "4a", 0.1411, 0.6389, 0.9905], ["O", "4a", 0.0144, 0.8209, 0.0929], ["O", "4a", 0.0142, 0.4428, 0.906], ["O", "4a", 0.1249, 0.8045, 0.7844], ["O", "4a", 0.1549, 0.4574, 0.1894], ["O", "4a", 0.2211, 0.9629, 0.4005], ["O", "4a", 0.2317, 0.3418, 0.5787]], "relaxed_in": "r²SCAN+rVV10", "starting_structure": "a calculated one from the Materials Project"}, "values": {"mean_charges_e": {"Hg": 1.14, "H": 0.65, "Te": 3.46, "O": -1.2}, "charges_of_unlike_sites_e": {"O1": -1.11, "O2": -1.13, "O3": -1.24, "O4": -1.25, "O5": -1.24, "O6": -1.24}, "mean_basin_volumes_Å3": {"Hg": 21.8, "H": 1.5, "Te": 8.5, "O": 15.1}}, "ground_state": {"method": "r²SCAN+rVV10", "program": "our DFT code", "energy_above_hull_meV_per_atom": 0, "magnetic_order": "none"}, "notes_on_the_results": {"notes": ["The remaining notes are on the crystal's structure and ground state.", "Learned potentials relaxed some other structures of this formula and put them higher, and DFT didn't calculate them, so one may still be lower."]}, "run_times": {"this_property": ["Our DFT code, r²SCAN+rVV10 single point with Bader charges (48 atoms, 72 k-points): 31 s on 16 vCPUs (AMD EPYC)."]}}